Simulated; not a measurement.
{"formula": "ScTi2Ir3", "space_group": "P4/mmm", "property": "relaxed structure and formation energy", "method": {"name": "r²SCAN", "program": "dft", "known_error": "On alloys and other crystals with few anions or none in our tests, it missed measured formation enthalpies by 0.05 eV per atom and volumes by 1.5% on average. Its competing phases and elements may have used any of our builds. Put on one zero, their energies agreed within 0.13 meV per atom in nine of ten, but about one magnetic run in fifty ended in another state."}, "notes": ["A learned potential took the relaxation's first steps, and DFT finished it. No distortion of lower symmetry was looked for, except any that an order of spins or orbitals brings, so the crystal may be unstable against one.", "The values with spin–orbit coupling rest on a further run, with no atom moved. All the others leave it out.", "The hull is built from a list of measured and predicted phases of these elements, in the same method. Most of those were relaxed by a learned potential and then loosely by DFT, which in a few left the potential's cell as it was.", "In our tests the cohesive energies of 22 transition metals missed by 0.4 eV per atom on average, and a compound carries its elements' errors in proportion.", "The states at the Fermi level are averaged over about 0.1 eV.", "A label such as Ir1 counts that element's sites, in the structure's order.", "The formation energy is relative to hcp Sc (ferromagnetic in r²SCAN, unlike the real metal; the moments lower that metal by about 40 meV per Sc atom), ω-Ti (lower in r²SCAN than its usual form) and fcc Ir.", "Our list of phases has no other structure of this formula, so none was compared."], "values": {"formation_energy_eV_per_atom": -0.993, "energy_above_hull_meV_per_atom": 19, "cohesive_energy_eV_per_atom": 6.79, "band_gap_eV": 0.0, "states_at_fermi_level_per_eV_per_atom": 0.66, "unenhanced_sommerfeld_coefficient_mJ_per_K2_per_mol_of_atoms": 1.56, "density_g_per_cm3": 12.8, "volume_Å3_per_atom": 15.52, "magnetic_order": "none", "formation_energy_with_spin_orbit_eV_per_atom": -0.985, "band_gap_with_spin_orbit_eV": 0.0, "states_at_fermi_level_with_spin_orbit_per_eV_per_atom": 0.63, "dimensions_of_bonding": 3, "is_polar": false, "nearest_neighbours_Å": {"Ti–Ir": 2.62, "Sc–Ir": 2.88}, "neighbours": {"Sc": "8 Ir at 2.88 Å, 4 Sc at 3.00 Å and 2 Ti at 3.50 Å", "Ti": "8 Ir (4 at 2.62 and 4 at 2.71 Å), 5 Ti (4 at 3.00 and 1 at 3.38 Å) and 1 Sc at 3.50 Å", "Ir1": "8 Ti at 2.71 Å and 4 Ir at 3.00 Å", "Ir2": "4 Ti at 2.62 Å, 4 Sc at 2.88 Å and 4 Ir at 3.00 Å"}, "lowest_mixture_of_other_formulas": [{"formula": "TiIr", "space_group": "Cmmm", "share_of_atoms": 0.667, "formation_energy_eV_per_atom": -0.957, "structure_is_from": "OQMD"}, {"formula": "ScIr", "space_group": "Pm-3m", "share_of_atoms": 0.333, "formation_energy_eV_per_atom": -1.122, "structure_is_from": "the Materials Project"}], "energy_above_that_mixture_meV_per_atom": 19}, "structure": {"cell": {"a": 2.996, "c": 10.372}, "sites": [["Sc", "1a", 0, 0, 0], ["Ti", "2g", 0, 0, 0.3371], ["Ir", "1d", 0.5, 0.5, 0.5], ["Ir", "2h", 0.5, 0.5, 0.1879]], "relaxed_in": "r²SCAN", "before_relaxation": {"source": "a calculated one from the Alexandria database", "space_group": "P4/mmm", "cell": {"a": 3.008, "c": 10.411}, "sites": [["Sc", "1a", 0, 0, 0], ["Ti", "2g", 0, 0, 0.3371], ["Ir", "1d", 0.5, 0.5, 0.5], ["Ir", "2h", 0.5, 0.5, 0.1847]]}}, "notes_on_the_results": {"notes": ["No lower state came from starting with parallel or opposed spins."]}, "run_times": {"relaxation_and_ground_state": ["The learned potential PET-MAD, first guess at the structure, which DFT may not use (6 atoms): 11 s on 4 vCPUs (AMD EPYC).", "r²SCAN single point, 14 runs: from 6 s (6 atoms, 324 k-points, light settings) to 29 s (12 atoms, 216 k-points, spin-polarised, light settings) on 4 vCPUs (AMD EPYC), summing to 3.0 min.", "r²SCAN relaxation (6 atoms, 392 k-points, 6 steps): 17 s on 4 vCPUs (AMD EPYC).", "r²SCAN single point with band energies (6 atoms, 486 k-points, bands at 241 k-points): 16 s on 4 vCPUs (AMD EPYC).", "r²SCAN single point with density of states (6 atoms, 200 k-points, 1,600-point k-mesh for the density of states): 14 s on 4 vCPUs (AMD EPYC).", "r²SCAN+SOC single point with density of states (6 atoms, 200 k-points, 1,600-point k-mesh for the density of states): 14 s on 16 vCPUs (AMD EPYC).", "Together these used 20 vCPU-minutes."]}}